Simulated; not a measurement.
{"formula": "Bi3AsS6", "space_group": "P2_1/m", "property": "Seebeck coefficient against doping and temperature", "of": {"carriers": "electrons"}, "method": {"name": "Boltzmann equation at a constant relaxation time, on HSE06's bands with spin–orbit coupling, as our own script fitted them to its levels and r²SCAN's", "program": "The DFT code and BoltzTraP2 26.3.1", "known_error": "In our tests on 16 doped crystals with gaps under 1 eV in r²SCAN, it missed 66 measured coefficients by 20 μV/K in the median, and nine in ten by under 70. Our checks add no k-points between the lines that a note describes, so a value can occasionally be off by several times what they show, above all where many bands cross near an edge, as in a supercell."}, "notes": ["Each mass is that of one parabolic band with as many electrons and the same conductivity or Seebeck coefficient. Those are of the electrons alone, and count the undoped crystal's own among them.", "While one sign of carrier conducts, the coefficient depends on how the relaxation time changes with energy, and not on its length. The second set of values has scattering in proportion to the density of states, which in doped crystals missed measurements by more, nearly always falling short, and sometimes had the wrong sign.", "The highest power factor is sought among the dopings of 10¹⁷ to 10²¹ per cm³ that give the coefficient the carriers' own sign, and leave the Fermi level within 0.5 eV of the gap.", "Doping only moves the Fermi level in the static crystal's bands, which is crude at 10²¹ per cm³. Phonon drag and polarons are left out, and whether the crystal can be so doped or so heated isn't calculated.", "The remaining notes are on the crystal's structure and ground state.", "The ground state's two gaps alone don't show whether spin–orbit coupling has inverted the bands.", "Without spin–orbit coupling, the gap in r²SCAN+rVV10 of a compound of Pb, Bi or Po can be far wider than the real one, as it is in PbTe and Bi₂Te₃."], "caution": "Some of these results are doubtful; see the notes after them.", "structure": {"cell": {"a": 11.838, "b": 3.875, "c": 11.789, "beta": 108.04}, "sites": [["Bi", "2e", 0.0411, 0.25, 0.3344], ["Bi", "2e", 0.4315, 0.25, 0.8499], ["Bi", "2e", 0.6553, 0.25, 0.5718], ["As", "2e", 0.8092, 0.25, 0.0406], ["S", "2e", 0.0577, 0.25, 0.8986], ["S", "2e", 0.2282, 0.25, 0.2622], ["S", "2e", 0.3945, 0.25, 0.0667], ["S", "2e", 0.4352, 0.25, 0.6079], ["S", "2e", 0.7528, 0.25, 0.2061], ["S", "2e", 0.8723, 0.25, 0.5096]], "relaxed_in": "r²SCAN+rVV10", "starting_structure": "a calculated one from the Alexandria database"}, "values": {"net_doping_per_cm3": [1e+18, 1e+19, 1e+20, 1e+21], "seebeck_coefficient_microvolt_per_K": {"300 K": [-438, -245, -89, -17], "600 K": [-523, -326, -140, -28], "900 K": [-486, -366, -174, -41]}, "seebeck_coefficient_with_scattering_by_density_of_states_microvolt_per_K": {"300 K": [-391, -197, -45, 38], "600 K": [-474, -278, -105, 37], "900 K": [-498, -328, -142, 26]}, "seebeck_coefficient_by_axis_microvolt_per_K": {"best conducting": {"300 K": [-440, -247, -94, -9], "600 K": [-529, -332, -147, -18], "900 K": [-507, -371, -177, -30]}, "second": {"300 K": [-431, -238, -75, -43], "600 K": [-502, -305, -110, -65], "900 K": [-429, -343, -152, -78]}, "third": {"300 K": [-435, -235, null, -42], "600 K": [-483, -285, null, -88], "900 K": [-264, -328, -143, -128]}}, "conductivity_over_relaxation_time_1e18_per_ohm_m_s": {"300 K": [0.075, 0.74, 6.4, 22], "600 K": [0.064, 0.63, 5.6, 22], "900 K": [0.07, 0.53, 4.8, 22]}, "conductivity_over_relaxation_time_by_axis_1e18_per_ohm_m_s": {"best conducting": {"300 K": [0.18, 1.8, 16, 51], "600 K": [0.16, 1.6, 14, 53], "900 K": [0.18, 1.4, 12, 54]}, "second": {"300 K": [0.031, 0.3, 2.5, 14], "600 K": [0.023, 0.23, 1.9, 12], "900 K": [0.024, 0.17, 1.5, 9.8]}, "third": {"300 K": [0.014, 0.14, null, 1.8], "600 K": [0.0098, 0.094, null, 1.9], "900 K": [0.011, 0.067, 0.5, 2.2]}}, "undoped_seebeck_coefficient_microvolt_per_K": {"600 K": -532, "900 K": -364}, "undoped_seebeck_coefficient_with_scattering_by_density_of_states_microvolt_per_K": {"600 K": -789, "900 K": -536}, "undoped_seebeck_coefficient_by_axis_microvolt_per_K": {"best conducting": {"600 K": -640, "900 K": -430}, "second": {"600 K": -339, "900 K": -222}, "third": {"600 K": null, "900 K": null}}, "undoped_conductivity_over_relaxation_time_1e18_per_ohm_m_s": {"600 K": 0.0012, "900 K": 0.037}, "undoped_conductivity_over_relaxation_time_by_axis_1e18_per_ohm_m_s": {"best conducting": {"600 K": 0.0027, "900 K": 0.089}, "second": {"600 K": 0.00048, "900 K": 0.014}, "third": {"600 K": 0.0003, "900 K": 0.0083}}, "undoped_carriers_of_each_sign_per_cm3": {"600 K": 1.5e+16, "900 K": 5.7e+17}, "fermi_level_above_the_conduction_band_bottom_eV": {"300 K": [-0.07, -0.01, 0.1, 0.48], "600 K": [-0.2, -0.07, 0.08, 0.46], "900 K": [-0.33, -0.16, 0.04, 0.44]}, "conductivity_mass_in_electron_masses": {"300 K": [0.37, 0.38, 0.44, 1.3], "600 K": [0.44, 0.45, 0.51, 1.3], "900 K": [0.53, 0.53, 0.59, 1.3]}, "seebeck_mass_in_electron_masses": {"300 K": [0.65, 0.65, 0.67, 0.57], "600 K": [0.63, 0.63, 0.6, 0.46], "900 K": [0.58, 0.58, 0.55, 0.46]}, "highest_power_factor_over_relaxation_time_1e10_W_per_m_K2_s": {"300 K": 5.7, "600 K": 11, "900 K": 14}, "doping_at_that_power_factor_per_cm3": {"300 K": 4e+19, "600 K": 7e+19, "900 K": 9e+19}, "seebeck_coefficient_at_that_power_factor_microvolt_per_K": {"300 K": -142, "600 K": -170, "900 K": -180}, "gap_of_these_bands_eV": 0.95}, "ground_state": {"method": "r²SCAN+rVV10", "program": "dft", "energy_above_hull_meV_per_atom": 71, "magnetic_order": "none"}, "notes_on_the_results": {"notes": ["The bands are r²SCAN's, corrected by a fit to HSE06's own levels at 36 k-points. Near the edges the fit misses a point that is left out of it by about 5 meV, on average.", "The bands have a gap of 0.95 eV, against a gap of 0.61 eV in r²SCAN with spin–orbit coupling.", "Within 0.3 eV of their bottom, the conduction bands have minima at Γ (one valley).", "The sums count the calculated bands' states within 1.2 eV of the band edges, with BoltzTraP2's limit on the Fermi function's argument (fd._FD_XMAX) set to 60. For the second set, our script finds the mean squared velocity at each energy in bins of 0.005 meV, on up to eight randomly shifted k-meshes.", "BoltzTraP2 interpolated the bands from 2,363 k-points that symmetry leaves distinct, and misses further points near the edges by about 1 meV. The crystal's lattice planes lie up to 11.3 Å apart, so each k-point near a band edge was put on a line of 16 across the zone, at right angles to those planes. As a check, the sums were repeated with lines of half as many, and with a Fourier series that is smoother from one line to the next, each time with other random shifts. That changes the given tables of Seebeck coefficients and conductivities by 5% or less, with a coefficient's size taken as at least 86 μV/K and at most 500. Any that it changes by over 5%, or doesn't give, is null, as is an axis's coefficient wherever its conductivity is. So is any mass or power factor that rests on one, or itself changes by over 10%, or whose best doping isn't settled.", "The undoped crystal's own electrons and holes change the coefficient by 10 μV/K or more up to 10¹⁸ per cm³ at 900 K, and the second set's often at heavier doping and lower temperature too. Those values hang on the gap, and on giving electrons and holes the same relaxation time.", "The undoped values hang on the gap, and the coefficient above all on the assumption that electrons and holes have the same relaxation time. At 600 K they hold only for a perfect crystal, since a real one's defects can outnumber so few carriers. At 300 K so few carriers cross the gap that they aren't given.", "The values without an axis are for grains of all orientations side by side. In so low a symmetry the axes are the conductivity's principal ones, which are found anew at each doping and temperature. It can conduct under 5% as well along the third as it does at best, so the coefficient there is of little use, and a few carriers of the other sign can set it."]}, "run_times": {"this_property": ["r²SCAN single point (20 atoms, 18 k-points): 10 s on 4 vCPUs (AMD EPYC).", "r²SCAN single point (20 atoms, 80 k-points): 11 s on 16 vCPUs (AMD EPYC).", "r²SCAN single point with band energies, 3 runs (20 atoms, 48 k-points): from 13 s (bands at 37 k-points) to 24 s (bands at 101 k-points) on 16 vCPUs (AMD EPYC), summing to 53 s.", "r²SCAN+SOC single point with band energies, 11 runs (20 atoms, 48 k-points): from 21 s (bands at 1 k-point) to 89 s (bands at 56 k-points) on 16 vCPUs (AMD EPYC), summing to 9.4 min.", "Gaussian-process model of a hybrid's correction to the bands, 3 runs: 2 to 3 s each on 4 vCPUs (AMD EPYC), summing to 7 s.", "HSE06+SOC single point with band energies, 5 runs (20 atoms, 15 k-points, bands at 6 k-points, light settings): 99 s to 2.3 min each on 32 vCPUs (AMD EPYC), summing to 9.6 min.", "r²SCAN+SOC single point with band energies, 25 runs (20 atoms, 48 k-points): from 65 s to 5.0 min (both of those: bands at 80 k-points) on 16 vCPUs (Intel Xeon), summing to 72 min.", "BoltzTraP2, band interpolation and Boltzmann transport, 3 runs (20 atoms, 14 bands): from 45 s (1,191 irreducible k-points) to 97 s (2,363 irreducible k-points) on 4 vCPUs (AMD EPYC), summing to 3.3 min.", "BoltzTraP2, band interpolation and search for valleys (20 atoms, 14 bands, 372 irreducible k-points): 12 s on 4 vCPUs (AMD EPYC).", "Together these used 27 vCPU-hours."]}}